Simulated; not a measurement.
{"subject": "A step of wet etching: the Si–Si bond of SiF₃–SiF₃, attacked in water by F⁻, with 3 further water molecules", "context": "The cluster is a free molecule that stands for one site of silicon, with no lattice to hold it. The etchant is met in ammonium fluoride and buffered HF. Clusters and etchants are crossed systematically, so this needn't be a workable etch, and one step's rate isn't a film's etch rate.", "cluster_smiles": "F[Si:1](F)(F)[Si:2](F)(F)F", "etchant_smiles": "[F-:3]", "numbered_atoms": "1 is the centre, 2 leaves it, and 3 or an atom like it attacks. Protons on N, O, S and halogens are free to move, so the names are of the starting forms.", "total_charge": -1, "method": {"search": "A learned potential (OrbMol-v2), with a correction for the solvent that we fitted to DFT, searched at random for the complexes, intermediates and saddles, with protons passing directly or by way of the other molecules. It kept only paths on which the named etchant breaks the named bond, though a water may bind the centre too, and which leave the cluster's other bonds whole. So an attack by another of the molecules, on another bond or on a capping group may be faster. Most of that search ran on a quicker network that we taught to copy the potential, which then refined the lowest. All structures are closed shells, so no path by way of radicals, or of the solid's own electrons and holes, was searched.", "structures_and_vibrations": "B3LYP-D4 in PySCF, in a C-PCM continuum of water with SMD's radii (but at least 2 Å for metals), then converged the lowest candidates, followed each saddle downhill to both its ends by relaxations in short steps, and gave the vibrations, by differences of its forces. Its basis is def2-SVP on H to F, and def2-TZVP on heavier atoms without the main groups' f functions, with diffuse functions on N, chalcogens and halogens. Every structure, vibration and energy here is from DFT or beyond. ", "energies": "Final energies are single points by PySCF, in the def2-TZVPD basis with density fitting, in SMD's continuum of water at 25 °C, with SMD18's radii for Br and I and at least 2 Å for each metal. Elements past Kr have def2's scalar-relativistic core potentials, and there is no other relativity, no spin–orbit coupling and no counterpoise correction. The second continuum is C-PCM, with 1.2 times the van der Waals radii (1.32 Å for H, and at least 2.4 Å for metals) and no surface tensions. The values in a vacuum are on the same structures. There most ions with two or more negative charges don't bind their last electrons, which only the basis holds in. CCSD(T) is a composite estimate of its basis limit in a vacuum, with ωB97M-V's solvation energy added: Hartree–Fock in quadruple zeta, MP2's correlation extrapolated from triple and quadruple zeta (both by PySCF), and Psi4's DLPNO-CCSD(T) less its local MP2 in triple zeta, with its normal cut-offs, but for a tight one on pairs and looser ones on triples. The bases are jun-cc-pV(n+d)Z for H, B to F and Al to Cl, cc-pwCVnZ for the d block, and aug-cc-pwCVnZ less its highest diffuse shell for the heavier p block, with core potentials from Cu on. The d block's outer cores and the heavier p block's d shells are correlated, and other cores are frozen. On 14 small reactions of ours, the local approximation was 0.014 eV (0.6% of their mean size) from canonical CCSD(T) on average, and at most 0.04 eV (3%), and bound every complex a little too weakly.", "charges_and_bond_orders": "Charges, Wiberg's bond orders (both in intrinsic atomic orbitals) and frontier levels are ωB97M-V's in SMD. Atoms are numbered by their lines in that point's own structure, and angles are in degrees.", "free_energies": "A free energy adds to each method's energy the zero-point and thermal terms of a rigid rotor and harmonic oscillator, with Grimme's free-rotor entropy for soft modes, at 1 mol/L. Each state is the lowest arrangement that was found for it, with no symmetry number or entropy of conformers, so values are for one bond. Changes of conformer and of hydrogen bonds, the moves of protons away from an intermediate's centre or within the reactants' and products' complexes, and a metal's uptake of water are all taken to be fast.", "barriers_and_rates": "The barrier is the largest rise in free energy along the path, from the separate reactants, their complex, or any intermediate that is reached before that rise's top. B3LYP-D4, with estimated thermal terms, judges which minima off the path are so reached. But where such a minimum seemed deep enough to raise the barrier, and its way in lay within about 30 kJ/mol of that top, ωB97M-V at 25 °C settles it for all methods. Every method's barrier is along the path that is lowest by ωB97M-V, which needn't be its own lowest. Rates are Eyring's, with no tunnelling or recrossing. The continuum is that of pure water at 25 °C at every temperature, which is a rough stand-in for a hot or concentrated bath, and its own entropy is counted in the energy. Bringing molecules together costs a gas's entropy here, so a barrier from the separate reactants probably grows too fast with temperature, by roughly 15 kJ/mol in 100 K, and these rates give no reliable activation energy."}, "known_errors": "These calculations missed their check against measurements, in every method. On 31 measured rates of molecules in water, ωB97M-V's barriers are 13 kJ/mol (17%) off on average, which is over a hundredfold in rate. It orders 49 of 53 clearly different pairs of molecules' rates rightly, but its differences are about as far off as the measured ones are large. Against 19 etch rates of Si, Ge and their compounds, each taken as one site's barrier, it's 27 kJ/mol (30%) off, and orders only 16 of 21 clear pairs rightly, so it doesn't predict selectivities. Its 22 activation energies are 30 kJ/mol (51%) too low on average. No molecule tested an oxidation, fluoride's attack on Si, or any bond of Si or Ge but Si–O, and nothing tested HfO₂, ZrO₂, a low-k film or any III–V compound but AlN. For Si–Si and Si–H bonds, ωB97M-V's barriers are 4 kJ/mol (5%) off on average against five etch rates of silicon, in baths with no oxidant. In our own tests, three new searches in place of the one, with an earlier and less thorough way of following them up, moved 102 barriers by 4 kJ/mol (6%) on average, 13 of them by over 10, and by at most 26. Converging and vibrating the structures again in a triple-zeta basis on every atom moved 21 smaller cases' barriers by 1.2 kJ/mol (1.4%) on average, and by at most 4. The forces leave out the grid's response. Adding it, on a finer grid, moved 34 structures' free energies by 0.3 kJ/mol on average (0.4% of a typical barrier), and by at most 3.", "separate_reactants": {"about": "The zero of every level is the cluster alone at 1 mol/L, and the etchant together with its waters at 1 mol/L, each in the continuum.", "cluster": {"centre": "Si2", "centre's_charge": 1.69, "centre's_neighbours": [{"atoms": "Si2–Si5", "group": "Si(F)(F)(F), which leaves", "length_ang": 2.329, "bond_order": 0.83, "charge": 1.69}, {"atoms": "Si2–F1", "group": "F", "length_ang": 1.587, "bond_order": 0.66, "charge": -0.56, "hydrogen_bonds_accepted": 0, "angle_from_the_leaving_atom": 111}, {"atoms": "Si2–F3", "group": "F", "length_ang": 1.587, "bond_order": 0.66, "charge": -0.56, "hydrogen_bonds_accepted": 0, "angle_from_the_leaving_atom": 111}, {"atoms": "Si2–F4", "group": "F", "length_ang": 1.587, "bond_order": 0.66, "charge": -0.56, "hydrogen_bonds_accepted": 0, "angle_from_the_leaving_atom": 111}], "highest_filled_eV": -12.473, "lowest_empty_eV": 0.838, "imaginary_modes_counted_as_real_per_cm": ["28i"]}, "etchant_with_its_waters": {"molecules": "F⁻ + 3 H₂O", "highest_filled_eV": -11.043, "imaginary_modes_counted_as_real_per_cm": ["44i"]}}, "mechanism": "associative: the centre takes a new group, and the bond breaks afterwards", "lowest_path_found": [{"point": "the reactants' complex", "molecules": "Si₂F₆ + F⁻ + 3 H₂O", "free_energy_at_25_C_kJ_per_mol": {"ωB97M-V": 8.9, "PBE0-D3(BJ)": 19.9, "r²SCAN-D4": 10.7, "LC-ωPBE-D3(BJ)": 17.7, "ωB97M-V in C-PCM": 3.4}, "energy_without_thermal_terms_by_ωB97M-V_kJ_per_mol": -51.1, "centre": "Si2", "centre's_charge": 1.62, "centre's_neighbours": [{"atoms": "Si2–Si5", "group": "Si(F)(F)(F), which leaves", "length_ang": 2.287, "bond_order": 0.84, "charge": 1.61}, {"atoms": "Si2–F1", "group": "F", "length_ang": 1.614, "bond_order": 0.61, "charge": -0.59, "hydrogen_bonds_accepted": 0, "angle_from_the_leaving_atom": 110}, {"atoms": "Si2–F3", "group": "F", "length_ang": 1.607, "bond_order": 0.62, "charge": -0.58, "hydrogen_bonds_accepted": 0, "angle_from_the_leaving_atom": 112}, {"atoms": "Si2–F4", "group": "F", "length_ang": 1.598, "bond_order": 0.64, "charge": -0.57, "hydrogen_bonds_accepted": 0, "angle_from_the_leaving_atom": 122}], "imaginary_modes_counted_as_real_per_cm": ["39i"]}, {"point": "held point 1", "what": "No lower saddle was found for this part, in which Si2–O10 forms and H15 moves from O10 to F9. In its place this is the structure relaxed with Si2–O10 held apart, from which DFT falls to the bonded side when it's let go.", "force_left_on_that_bond_eV_per_ang": 0.08, "free_energy_at_25_C_kJ_per_mol": {"ωB97M-V": 12.3, "PBE0-D3(BJ)": 23.5, "r²SCAN-D4": 12.9, "LC-ωPBE-D3(BJ)": 21.4, "ωB97M-V in C-PCM": 8.9}, "energy_without_thermal_terms_by_ωB97M-V_kJ_per_mol": -51.7, "centre": "Si2", "centre's_charge": 1.61, "centre's_neighbours": [{"atoms": "Si2–Si5", "group": "Si(F)(F)(F), which leaves", "length_ang": 2.288, "bond_order": 0.84, "charge": 1.62}, {"atoms": "Si2–F1", "group": "F", "length_ang": 1.614, "bond_order": 0.61, "charge": -0.59, "hydrogen_bonds_accepted": 0, "angle_from_the_leaving_atom": 108}, {"atoms": "Si2–F3", "group": "F", "length_ang": 1.604, "bond_order": 0.63, "charge": -0.58, "hydrogen_bonds_accepted": 0, "angle_from_the_leaving_atom": 112}, {"atoms": "Si2–F4", "group": "F", "length_ang": 1.6, "bond_order": 0.64, "charge": -0.57, "hydrogen_bonds_accepted": 0, "angle_from_the_leaving_atom": 124}, {"atoms": "Si2–O10", "group": "OH₂", "length_ang": 2.517, "bond_order": 0.14, "charge": -0.79, "hydrogen_bonds_accepted": 0, "angle_from_the_leaving_atom": 66}]}, {"point": "intermediate 1", "what": "an adduct", "molecules": "Si₂HOF₆⁻ + HF + 2 H₂O", "free_energy_at_25_C_kJ_per_mol": {"ωB97M-V": -49.4, "PBE0-D3(BJ)": -46.1, "r²SCAN-D4": -48.9, "LC-ωPBE-D3(BJ)": -45.3, "ωB97M-V in C-PCM": -56.2}, "energy_without_thermal_terms_by_ωB97M-V_kJ_per_mol": -122.8, "centre": "Si2", "centre's_charge": 1.63, "centre's_neighbours": [{"atoms": "Si2–Si5", "group": "Si(F)(F)(F), which leaves", "length_ang": 2.343, "bond_order": 0.8, "charge": 1.55}, {"atoms": "Si2–F1", "group": "F", "length_ang": 1.719, "bond_order": 0.46, "charge": -0.62, "hydrogen_bonds_accepted": 1, "angle_from_the_leaving_atom": 88}, {"atoms": "Si2–F3", "group": "F", "length_ang": 1.636, "bond_order": 0.6, "charge": -0.6, "hydrogen_bonds_accepted": 0, "angle_from_the_leaving_atom": 120}, {"atoms": "Si2–F4", "group": "F", "length_ang": 1.708, "bond_order": 0.49, "charge": -0.64, "hydrogen_bonds_accepted": 0, "angle_from_the_leaving_atom": 88}, {"atoms": "Si2–O11", "group": "OH", "length_ang": 1.667, "bond_order": 0.7, "charge": -0.88, "hydrogen_bonds_accepted": 1, "angle_from_the_leaving_atom": 122}]}, {"point": "saddle 1", "what": "Between the two ends of its descents, Si2–F9 forms, H13 moves from O12 to O11, H16 moves from O11 to O10 and H17 moves from F9 to O12.", "unstable_mode_per_cm": "188i", "that_mode_mostly_changes": ["F9–H17", "Si2–F9", "O12–H17"], "free_energy_at_25_C_kJ_per_mol": {"ωB97M-V": -34.0, "PBE0-D3(BJ)": -24.0, "r²SCAN-D4": -35.9, "LC-ωPBE-D3(BJ)": -25.8, "ωB97M-V in C-PCM": -36.3}, "energy_without_thermal_terms_by_ωB97M-V_kJ_per_mol": -108.3, "centre": "Si2", "centre's_charge": 1.62, "centre's_neighbours": [{"atoms": "Si2–Si5", "group": "Si(F)(F)(F), which leaves", "length_ang": 2.35, "bond_order": 0.78, "charge": 1.51}, {"atoms": "Si2–F1", "group": "F", "length_ang": 1.697, "bond_order": 0.48, "charge": -0.64, "hydrogen_bonds_accepted": 0, "angle_from_the_leaving_atom": 88}, {"atoms": "Si2–F3", "group": "F", "length_ang": 1.706, "bond_order": 0.48, "charge": -0.64, "hydrogen_bonds_accepted": 0, "angle_from_the_leaving_atom": 89}, {"atoms": "Si2–F4", "group": "F", "length_ang": 1.665, "bond_order": 0.53, "charge": -0.63, "hydrogen_bonds_accepted": 0, "angle_from_the_leaving_atom": 101}, {"atoms": "Si2–F9", "group": "F", "length_ang": 2.262, "bond_order": 0.17, "charge": -0.59, "hydrogen_bonds_accepted": 1, "angle_from_the_leaving_atom": 72}, {"atoms": "Si2–O10", "group": "OH", "length_ang": 1.706, "bond_order": 0.64, "charge": -0.87, "hydrogen_bonds_accepted": 1, "angle_from_the_leaving_atom": 158}], "other_changing_bonds": [{"atoms": "F9–H17", "length_ang": 1.186, "bond_order": 0.36}, {"atoms": "O11–H13", "length_ang": 1.557, "bond_order": 0.18}, {"atoms": "O12–H13", "length_ang": 1.025, "bond_order": 0.66}, {"atoms": "O12–H17", "length_ang": 1.165, "bond_order": 0.46}]}, {"point": "intermediate 2", "what": "an adduct", "molecules": "Si₂H₂OF₇⁻ + 2 H₂O", "free_energy_at_25_C_kJ_per_mol": {"ωB97M-V": -80.6, "PBE0-D3(BJ)": -66.1, "r²SCAN-D4": -74.6, "LC-ωPBE-D3(BJ)": -69.4, "ωB97M-V in C-PCM": -84.7}, "energy_without_thermal_terms_by_ωB97M-V_kJ_per_mol": -160.9, "centre": "Si2", "centre's_charge": 1.66, "centre's_neighbours": [{"atoms": "Si2–Si5", "group": "Si(F)(F)(F), which leaves", "length_ang": 2.383, "bond_order": 0.75, "charge": 1.47}, {"atoms": "Si2–F1", "group": "F", "length_ang": 1.696, "bond_order": 0.49, "charge": -0.65, "hydrogen_bonds_accepted": 0, "angle_from_the_leaving_atom": 90}, {"atoms": "Si2–F3", "group": "F", "length_ang": 1.694, "bond_order": 0.49, "charge": -0.64, "hydrogen_bonds_accepted": 0, "angle_from_the_leaving_atom": 89}, {"atoms": "Si2–F4", "group": "F", "length_ang": 1.681, "bond_order": 0.51, "charge": -0.64, "hydrogen_bonds_accepted": 0, "angle_from_the_leaving_atom": 94}, {"atoms": "Si2–F9", "group": "F", "length_ang": 1.702, "bond_order": 0.5, "charge": -0.61, "hydrogen_bonds_accepted": 1, "angle_from_the_leaving_atom": 174}, {"atoms": "Si2–O12", "group": "OH₂", "length_ang": 1.944, "bond_order": 0.35, "charge": -0.7, "hydrogen_bonds_accepted": 0, "angle_from_the_leaving_atom": 85}]}, {"point": "saddle 2", "what": "Between the two ends of its descents, Si2–Si5 breaks.", "unstable_mode_per_cm": "48i", "that_mode_mostly_changes": ["Si2–Si5"], "free_energy_at_25_C_kJ_per_mol": {"ωB97M-V": -37.6, "PBE0-D3(BJ)": -13.5, "r²SCAN-D4": -20.7, "LC-ωPBE-D3(BJ)": -5.3, "ωB97M-V in C-PCM": -38.6}, "energy_without_thermal_terms_by_ωB97M-V_kJ_per_mol": -117.3, "centre": "Si2", "centre's_charge": 2.04, "centre's_neighbours": [{"atoms": "Si2–Si5", "group": "Si(F)(F)(F), which leaves", "length_ang": 3.668, "bond_order": 0.08, "charge": 0.99}, {"atoms": "Si2–F1", "group": "F", "length_ang": 1.643, "bond_order": 0.59, "charge": -0.6, "hydrogen_bonds_accepted": 0, "angle_from_the_leaving_atom": 81}, {"atoms": "Si2–F3", "group": "F", "length_ang": 1.657, "bond_order": 0.55, "charge": -0.62, "hydrogen_bonds_accepted": 0, "angle_from_the_leaving_atom": 81}, {"atoms": "Si2–F4", "group": "F", "length_ang": 1.658, "bond_order": 0.55, "charge": -0.62, "hydrogen_bonds_accepted": 0, "angle_from_the_leaving_atom": 83}, {"atoms": "Si2–F9", "group": "F", "length_ang": 1.621, "bond_order": 0.6, "charge": -0.6, "hydrogen_bonds_accepted": 0, "angle_from_the_leaving_atom": 173}, {"atoms": "Si2–O12", "group": "OH₂", "length_ang": 1.755, "bond_order": 0.53, "charge": -0.72, "hydrogen_bonds_accepted": 0, "angle_from_the_leaving_atom": 69}]}, {"point": "intermediate 3", "what": "an intermediate with the bond broken and a new group on the centre", "molecules": "SiH₂OF₄ + SiF₃⁻ + 2 H₂O", "free_energy_at_25_C_kJ_per_mol": {"ωB97M-V": -52.3, "PBE0-D3(BJ)": -30.6, "r²SCAN-D4": -37.1, "LC-ωPBE-D3(BJ)": -20.7, "ωB97M-V in C-PCM": -52.7}, "energy_without_thermal_terms_by_ωB97M-V_kJ_per_mol": -124.6, "centre": "Si2", "centre's_charge": 2.08, "centre's_neighbours": [{"atoms": "Si2–Si5", "group": "Si(F)(F)(F), which leaves", "length_ang": 5.454, "bond_order": 0, "charge": 0.96}, {"atoms": "Si2–F1", "group": "F", "length_ang": 1.628, "bond_order": 0.61, "charge": -0.6, "hydrogen_bonds_accepted": 0, "angle_from_the_leaving_atom": 79}, {"atoms": "Si2–F3", "group": "F", "length_ang": 1.671, "bond_order": 0.54, "charge": -0.64, "hydrogen_bonds_accepted": 0, "angle_from_the_leaving_atom": 89}, {"atoms": "Si2–F4", "group": "F", "length_ang": 1.628, "bond_order": 0.61, "charge": -0.6, "hydrogen_bonds_accepted": 0, "angle_from_the_leaving_atom": 164}, {"atoms": "Si2–F9", "group": "F", "length_ang": 1.672, "bond_order": 0.54, "charge": -0.64, "hydrogen_bonds_accepted": 0, "angle_from_the_leaving_atom": 89}, {"atoms": "Si2–O12", "group": "OH₂", "length_ang": 1.707, "bond_order": 0.58, "charge": -0.74, "hydrogen_bonds_accepted": 0, "angle_from_the_leaving_atom": 43}]}, {"point": "saddle 3", "what": "Between the two ends of its descents, H14 moves from O12 to O10.", "unstable_mode_per_cm": "451i", "that_mode_mostly_changes": ["O12–H14", "O10–H14"], "free_energy_at_25_C_kJ_per_mol": {"ωB97M-V": -56.9, "PBE0-D3(BJ)": -44.9, "r²SCAN-D4": -50.5, "LC-ωPBE-D3(BJ)": -34.4, "ωB97M-V in C-PCM": -59.6}, "energy_without_thermal_terms_by_ωB97M-V_kJ_per_mol": -120.3, "note": "By ωB97M-V, with the thermal terms, it lies under a neighbouring minimum, and so is no barrier from that side.", "centre": "Si2", "centre's_charge": 2.07, "centre's_neighbours": [{"atoms": "Si2–Si5", "group": "Si(F)(F)(F), which leaves", "length_ang": 6.044, "bond_order": 0, "charge": 1.09}, {"atoms": "Si2–F1", "group": "F", "length_ang": 1.633, "bond_order": 0.6, "charge": -0.6, "hydrogen_bonds_accepted": 0, "angle_from_the_leaving_atom": 120}, {"atoms": "Si2–F3", "group": "F", "length_ang": 1.681, "bond_order": 0.53, "charge": -0.65, "hydrogen_bonds_accepted": 0, "angle_from_the_leaving_atom": 94}, {"atoms": "Si2–F4", "group": "F", "length_ang": 1.679, "bond_order": 0.53, "charge": -0.65, "hydrogen_bonds_accepted": 0, "angle_from_the_leaving_atom": 85}, {"atoms": "Si2–F9", "group": "F", "length_ang": 1.633, "bond_order": 0.6, "charge": -0.6, "hydrogen_bonds_accepted": 0, "angle_from_the_leaving_atom": 123}, {"atoms": "Si2–O12", "group": "OH", "length_ang": 1.685, "bond_order": 0.63, "charge": -0.8, "hydrogen_bonds_accepted": 1, "angle_from_the_leaving_atom": 4}], "other_changing_bonds": [{"atoms": "O10–H14", "length_ang": 1.195, "bond_order": 0.43}, {"atoms": "O12–H14", "length_ang": 1.217, "bond_order": 0.4}]}, {"point": "intermediate 4", "what": "an intermediate with the bond broken and a new group on the centre", "molecules": "SiHOF₄⁻ + SiF₃⁻ + H₃O⁺ + H₂O", "free_energy_at_25_C_kJ_per_mol": {"ωB97M-V": -45.9, "PBE0-D3(BJ)": -23.8, "r²SCAN-D4": -30.4, "LC-ωPBE-D3(BJ)": -12.1, "ωB97M-V in C-PCM": -41.1}, "energy_without_thermal_terms_by_ωB97M-V_kJ_per_mol": -128.6, "centre": "Si2", "centre's_charge": 2.06, "centre's_neighbours": [{"atoms": "Si2–Si5", "group": "Si(F)(F)(F), which leaves", "length_ang": 5.443, "bond_order": 0, "charge": 0.96}, {"atoms": "Si2–F1", "group": "F", "length_ang": 1.631, "bond_order": 0.6, "charge": -0.6, "hydrogen_bonds_accepted": 0, "angle_from_the_leaving_atom": 66}, {"atoms": "Si2–F3", "group": "F", "length_ang": 1.687, "bond_order": 0.53, "charge": -0.65, "hydrogen_bonds_accepted": 0, "angle_from_the_leaving_atom": 108}, {"atoms": "Si2–F4", "group": "F", "length_ang": 1.697, "bond_order": 0.5, "charge": -0.62, "hydrogen_bonds_accepted": 1, "angle_from_the_leaving_atom": 72}, {"atoms": "Si2–F9", "group": "F", "length_ang": 1.632, "bond_order": 0.6, "charge": -0.6, "hydrogen_bonds_accepted": 0, "angle_from_the_leaving_atom": 162}, {"atoms": "Si2–O12", "group": "OH", "length_ang": 1.677, "bond_order": 0.67, "charge": -0.86, "hydrogen_bonds_accepted": 1, "angle_from_the_leaving_atom": 59}]}, {"point": "saddle 4", "what": "Between the two ends of its descents, Si5–O12 forms, H17 moves from O12 to Si5 and H18 moves from O11 to O12.", "unstable_mode_per_cm": "389i", "that_mode_mostly_changes": ["O11–H18", "O12–H18"], "free_energy_at_25_C_kJ_per_mol": {"ωB97M-V": -54.2, "PBE0-D3(BJ)": -42.4, "r²SCAN-D4": -47.6, "LC-ωPBE-D3(BJ)": -32.4, "ωB97M-V in C-PCM": -58.0}, "energy_without_thermal_terms_by_ωB97M-V_kJ_per_mol": -119.2, "note": "By ωB97M-V, with the thermal terms, it lies under a neighbouring minimum, and so is no barrier from that side.", "centre": "Si2", "centre's_charge": 2.08, "centre's_neighbours": [{"atoms": "Si2–Si5", "group": "Si(F)(F)(F), which leaves", "length_ang": 4.486, "bond_order": 0, "charge": 1.1}, {"atoms": "Si2–F1", "group": "F", "length_ang": 1.631, "bond_order": 0.6, "charge": -0.6, "hydrogen_bonds_accepted": 0, "angle_from_the_leaving_atom": 117}, {"atoms": "Si2–F3", "group": "F", "length_ang": 1.677, "bond_order": 0.53, "charge": -0.64, "hydrogen_bonds_accepted": 0, "angle_from_the_leaving_atom": 57}, {"atoms": "Si2–F4", "group": "F", "length_ang": 1.678, "bond_order": 0.53, "charge": -0.64, "hydrogen_bonds_accepted": 0, "angle_from_the_leaving_atom": 121}, {"atoms": "Si2–F9", "group": "F", "length_ang": 1.631, "bond_order": 0.6, "charge": -0.6, "hydrogen_bonds_accepted": 0, "angle_from_the_leaving_atom": 115}, {"atoms": "Si2–O12", "group": "OH₂", "length_ang": 1.694, "bond_order": 0.61, "charge": -0.78, "hydrogen_bonds_accepted": 0, "angle_from_the_leaving_atom": 33}], "other_changing_bonds": [{"atoms": "Si5–H17", "length_ang": 2.186, "bond_order": 0.23}, {"atoms": "O11–H18", "length_ang": 1.254, "bond_order": 0.37}, {"atoms": "O12–H17", "length_ang": 1.027, "bond_order": 0.62}, {"atoms": "O12–H18", "length_ang": 1.162, "bond_order": 0.45}]}, {"point": "the products' complex", "molecules": "SiHOF₄⁻ + SiHF₃ + 2 H₂O", "free_energy_at_25_C_kJ_per_mol": {"ωB97M-V": -171.8, "PBE0-D3(BJ)": -144.0, "r²SCAN-D4": -166.3, "LC-ωPBE-D3(BJ)": -150.1, "ωB97M-V in C-PCM": -177.6}, "energy_without_thermal_terms_by_ωB97M-V_kJ_per_mol": -245.2, "centre": "Si2", "centre's_charge": 2.04, "centre's_neighbours": [{"atoms": "Si2–Si5", "group": "SiH(F)(F)(F), which leaves", "length_ang": 3.833, "bond_order": 0, "charge": 1.85}, {"atoms": "Si2–F1", "group": "F", "length_ang": 1.639, "bond_order": 0.59, "charge": -0.61, "hydrogen_bonds_accepted": 0}, {"atoms": "Si2–F3", "group": "F", "length_ang": 1.64, "bond_order": 0.59, "charge": -0.61, "hydrogen_bonds_accepted": 0}, {"atoms": "Si2–F4", "group": "F", "length_ang": 1.685, "bond_order": 0.52, "charge": -0.65, "hydrogen_bonds_accepted": 0}, {"atoms": "Si2–F9", "group": "F", "length_ang": 1.722, "bond_order": 0.49, "charge": -0.62, "hydrogen_bonds_accepted": 1}, {"atoms": "Si2–O10", "group": "OH", "length_ang": 1.652, "bond_order": 0.72, "charge": -0.92, "hydrogen_bonds_accepted": 0}]}], "barrier": {"at_25_C_kJ_per_mol": {"ωB97M-V": 42.9, "PBE0-D3(BJ)": 52.6, "r²SCAN-D4": 53.8, "LC-ωPBE-D3(BJ)": 64.1, "ωB97M-V in C-PCM": 46.2}, "range_over_the_methods_kJ_per_mol": 21.2, "that_range_as_percent_of_ωB97M-V's_barrier": 49, "by_ωB97M-V_it_runs": "from intermediate 2 to saddle 2", "its_parts_by_ωB97M-V_kJ_per_mol": {"energy_in_a_vacuum": 21.1, "the_continuum": 22.5, "zero_point_energy": -1.6, "thermal_enthalpy": -2.0, "minus_T_times_entropy": 2.9}, "the_same_rise_by_the_structures'_B3LYP-D4_kJ_per_mol": 46.5}, "rates": [{"celsius": 25, "barrier_by_ωB97M-V_kJ_per_mol": 42.9, "log10_of_the_rate_per_second_with_1_mol_per_L_of_etchant": {"ωB97M-V": 5.3, "PBE0-D3(BJ)": 3.6, "r²SCAN-D4": 3.4, "LC-ωPBE-D3(BJ)": 1.6, "ωB97M-V in C-PCM": 4.7}}, {"celsius": 80, "barrier_by_ωB97M-V_kJ_per_mol": 43.8, "log10_of_the_rate_per_second_with_1_mol_per_L_of_etchant": {"ωB97M-V": 6.4, "PBE0-D3(BJ)": 5.0, "r²SCAN-D4": 4.8, "LC-ωPBE-D3(BJ)": 3.3, "ωB97M-V in C-PCM": 5.9}}], "other_minima": [{"point": "intermediate 5", "what": "an adduct", "molecules": "Si₂F₇⁻ + 3 H₂O", "free_energy_at_25_C_kJ_per_mol": {"ωB97M-V": -67.3, "PBE0-D3(BJ)": -55.2, "r²SCAN-D4": -63.4, "LC-ωPBE-D3(BJ)": -56.3, "ωB97M-V in C-PCM": -73.3}, "energy_without_thermal_terms_by_ωB97M-V_kJ_per_mol": -141.6, "centre": "Si2", "centre's_charge": 1.65, "centre's_neighbours": [{"atoms": "Si2–Si5", "group": "Si(F)(F)(F), which leaves", "length_ang": 2.321, "bond_order": 0.81, "charge": 1.54}, {"atoms": "Si2–F1", "group": "F", "length_ang": 1.633, "bond_order": 0.6, "charge": -0.6, "hydrogen_bonds_accepted": 0, "angle_from_the_leaving_atom": 129}, {"atoms": "Si2–F3", "group": "F", "length_ang": 1.735, "bond_order": 0.45, "charge": -0.62, "hydrogen_bonds_accepted": 1, "angle_from_the_leaving_atom": 87}, {"atoms": "Si2–F4", "group": "F", "length_ang": 1.634, "bond_order": 0.59, "charge": -0.6, "hydrogen_bonds_accepted": 0, "angle_from_the_leaving_atom": 120}, {"atoms": "Si2–F9", "group": "F", "length_ang": 1.693, "bond_order": 0.5, "charge": -0.64, "hydrogen_bonds_accepted": 0, "angle_from_the_leaving_atom": 91}]}], "net_reaction": {"about": "That bond's reaction with the neutral reagent, between separate molecules in the continuum with no explicit water, each at 1 mol/L but for water, which is pure. Against eight measured equilibria, ωB97M-V's net reactions are 28 kJ/mol (109%) too favourable for the four in which HF replaces a borate's OH, and 6 (47%) off on average for the rest. Against the NBS tables (Wagman et al., J. Phys. Chem. Ref. Data 11, Suppl. 2, 1982), ωB97M-V in SMD hydrates a lone HF 14 kJ/mol (43%) too weakly, and a water 4 kJ/mol (16%) too strongly, which by itself makes the side with HF too high.", "smiles": "F + F[Si](F)(F)[Si](F)(F)F >> F[SiH](F)F + F[Si](F)(F)F", "free_energy_at_25_C_kJ_per_mol": {"ωB97M-V": -167.1, "PBE0-D3(BJ)": -149.0, "r²SCAN-D4": -165.8, "LC-ωPBE-D3(BJ)": -150.9, "CCSD(T)": -169.9, "ωB97M-V in C-PCM": -168.6}, "energy_without_thermal_terms_by_ωB97M-V_kJ_per_mol": -159.5}, "other_saddles_or_held_points": {"about": "These are the structures' own B3LYP-D4 energies, with no thermal terms, above the reactants' complex. None is on the paths above.", "list": [{"between": ["intermediate 5", "intermediate 2"], "is_a_saddle": true, "energy_kJ_per_mol": -78.4, "changing_bonds_ang": ["Si–O 2.69"]}, {"between": ["intermediate 1", "an adduct"], "is_a_saddle": true, "energy_kJ_per_mol": -43.5, "changing_bonds_ang": ["Si–F 2.22", "F–H 1.22", "O–H 1.14"]}, {"between": ["intermediate 4", "intermediate 2"], "is_a_saddle": true, "energy_kJ_per_mol": -40.0, "changing_bonds_ang": ["Si–Si 3.38", "O–H 1.05", "O–H 1.46"]}, {"between": ["intermediate 4", "an adduct"], "is_a_saddle": true, "energy_kJ_per_mol": -21.0, "changing_bonds_ang": ["Si–Si 3.25"]}, {"between": ["an adduct", "a side reaction's product"], "is_a_saddle": true, "energy_kJ_per_mol": -0.9, "changing_bonds_ang": ["Si–O 2.47", "Si–O 2.78", "Si–O 2.49"]}, {"between": ["intermediate 1", "a side reaction's product"], "is_a_saddle": true, "energy_kJ_per_mol": -0.4, "changing_bonds_ang": ["Si–O 2.46", "Si–O 2.50"]}, {"between": ["the reactants' complex", "intermediate 2"], "is_a_saddle": true, "energy_kJ_per_mol": 47.7, "changing_bonds_ang": ["Si–F 2.93", "Si–O 2.53"]}]}, "starts_in_the_search": 7295, "series": ["SiF₃ bound to a substituted Si, in which what changes is the group that leaves", "SiF₃–SiF₃ with each etchant"], "structures_ang": {"the separate cluster": ["F 0.834 2.094 0.349", "Si 0.911 0.518 0.508", "F 0.963 0.189 2.059", "F 2.277 0.031 -0.137", "Si -0.911 -0.517 -0.508", "F -0.817 -2.096 -0.377", "F -0.982 -0.163 -2.053", "F -2.276 -0.056 0.158"], "the reactants' complex": ["F 2.425 1.208 -0.977", "Si 0.995 0.752 -0.384", "F 0.108 0.699 -1.723", "F 0.513 2.041 0.428", "Si 1.162 -1.304 0.604", "F 0.812 -1.540 2.146", "F 2.677 -1.852 0.494", "F 0.364 -2.431 -0.218", "F -2.948 -0.715 -0.830", "O -1.059 -0.212 0.636", "O -2.998 0.721 -2.975", "O 2.554 0.756 1.902", "H 3.418 0.339 2.048", "H -1.394 0.203 1.444", "H -1.873 -0.426 0.021", "H -3.003 0.160 -2.146", "H -3.923 0.759 -3.257", "H 2.170 0.843 2.788"], "held point 1": ["F 2.103 0.974 -1.380", "Si 0.757 0.327 -0.768", "F -0.039 -0.061 -2.105", "F 0.018 1.599 -0.140", "Si 1.343 -1.522 0.445", "F 0.871 -1.690 1.961", "F 2.934 -1.751 0.477", "F 0.832 -2.851 -0.300", "F -3.180 -0.588 -1.153", "O -1.203 -0.835 0.302", "O -2.903 1.967 -1.468", "O 2.173 0.813 1.549", "H 3.115 0.694 1.752", "H -1.467 -0.421 1.138", "H -2.028 -0.757 -0.316", "H -3.019 0.979 -1.357", "H -2.054 2.159 -1.043", "H 1.747 0.963 2.408"], "intermediate 1": ["F -0.098 1.712 -0.571", "Si 0.089 1.408 1.111", "F -0.049 3.012 1.405", "F 0.140 1.091 2.788", "Si -1.824 0.060 1.005", "F -2.125 -0.632 -0.416", "F -3.183 0.866 1.331", "F -1.854 -1.169 2.046", "F 0.287 -3.072 0.084", "O 0.225 0.112 -2.806", "O 1.617 0.799 0.844", "O 1.630 -1.324 -0.948", "H -0.004 0.749 -2.100", "H 1.721 -0.585 -0.302", "H 1.133 -0.918 -1.702", "H 2.082 0.516 1.647", "H 0.833 -2.340 -0.346", "H -0.620 -0.284 -3.069"], "saddle 1": ["F 1.425 -0.084 0.100", "Si 0.396 1.260 0.211", "F -0.826 2.450 0.193", "F 1.592 2.309 0.704", "Si 0.562 1.476 -2.123", "F 1.712 2.489 -2.683", "F -0.749 2.026 -2.909", "F 0.911 0.119 -2.945", "F -1.173 -0.072 -0.728", "O -0.165 0.663 1.708", "O -0.267 -1.939 2.274", "O -0.968 -2.344 -0.162", "H -0.649 -2.312 0.811", "H -0.926 1.149 2.055", "H 0.618 -2.254 2.514", "H -0.175 -0.954 2.137", "H -1.060 -1.225 -0.476", "H -0.258 -2.757 -0.682"], "intermediate 2": ["F 0.882 -2.104 -1.098", "Si 0.911 -0.453 -0.713", "F 0.716 1.168 -0.259", "F 2.492 -0.240 -1.244", "Si -0.042 0.068 -2.834", "F -0.861 -1.126 -3.582", "F 0.966 0.557 -4.019", "F -1.148 1.265 -2.840", "F 1.415 -0.833 0.868", "O -1.711 0.766 1.858", "O 0.722 0.635 3.071", "O -0.926 -0.700 -0.126", "H -0.889 0.787 2.413", "H -2.384 0.333 2.406", "H 1.093 0.155 2.299", "H 1.194 1.481 3.092", "H -1.265 -0.133 0.653", "H -1.164 -1.624 0.053"], "saddle 2": ["F -0.615 3.088 -0.039", "Si -0.934 1.661 -0.787", "F -2.059 1.311 0.379", "F 0.475 1.807 -1.647", "Si 1.336 0.420 1.814", "F 2.388 -0.543 0.868", "F 2.348 0.486 3.153", "F 0.419 -0.912 2.375", "F -1.965 2.031 -1.982", "O 1.459 -1.202 -1.648", "O -1.599 -1.800 0.715", "O -0.704 -0.073 -0.925", "H 1.944 -0.760 -2.363", "H 0.160 -0.487 -1.307", "H -2.491 -1.629 1.058", "H -0.992 -1.613 1.461", "H -1.157 -0.744 -0.287", "H 1.986 -1.040 -0.837"], "intermediate 3": ["F -2.746 -1.477 0.316", "Si -2.297 0.042 0.689", "F -1.835 -0.438 2.221", "F -3.430 1.030 1.314", "Si 2.374 -2.022 -1.226", "F 2.076 -0.642 -2.200", "F 0.781 -2.165 -0.693", "F 2.892 -1.103 0.127", "F -2.665 0.560 -0.858", "O 0.301 1.361 -1.731", "O 1.274 0.156 1.914", "O -0.700 0.587 0.434", "H 0.939 0.655 -1.978", "H 0.095 0.421 1.099", "H 1.693 0.981 2.208", "H -0.336 1.404 -2.462", "H -0.343 0.924 -0.491", "H 1.926 -0.274 1.316"], "saddle 3": ["F -2.229 2.895 -1.375", "Si -1.942 1.307 -1.624", "F -3.111 0.909 -0.483", "F -0.748 1.689 -2.742", "Si 2.499 -1.436 1.423", "F 3.251 -2.926 1.451", "F 3.323 -0.759 2.709", "F 1.122 -1.896 2.297", "F -2.812 0.567 -2.790", "O 1.571 0.238 -1.190", "O -1.321 -0.819 1.472", "O -0.784 0.473 -0.727", "H 1.956 -0.283 -0.399", "H 0.403 0.381 -0.982", "H -1.656 -0.244 2.179", "H -0.496 -1.206 1.826", "H -1.031 0.000 0.134", "H 2.005 1.110 -1.179"], "intermediate 4": ["F -0.649 2.706 -0.326", "Si -1.444 1.552 -1.162", "F -2.914 2.107 -0.547", "F 0.034 0.998 -1.782", "Si 1.505 -0.343 3.001", "F 2.621 -0.306 1.707", "F 0.672 -1.737 2.409", "F 0.434 0.749 2.299", "F -1.917 1.943 -2.674", "O -0.071 -1.898 -0.111", "O 1.991 -0.729 -0.952", "O -1.721 0.023 -0.532", "H 1.505 0.053 -1.286", "H -0.765 -1.160 -0.273", "H 2.358 -0.457 -0.085", "H 0.818 -1.508 -0.512", "H -2.554 -0.072 -0.044", "H 0.096 -1.922 0.869"], "saddle 4": ["F 1.047 -3.677 -0.790", "Si -0.051 -2.517 -1.122", "F 0.960 -1.875 -2.296", "F -1.058 -3.107 0.083", "Si 1.362 1.741 -1.099", "F 2.998 2.057 -1.203", "F 1.010 2.909 0.075", "F 0.885 2.647 -2.418", "F -1.176 -2.859 -2.252", "O -0.828 2.176 2.048", "O -1.218 -0.407 1.698", "O -0.040 -1.027 -0.317", "H -1.641 2.686 1.909", "H -0.201 2.507 1.373", "H -1.074 0.580 1.844", "H -0.843 -0.861 2.471", "H 0.476 -0.211 -0.667", "H -0.607 -0.762 0.662"], "the products' complex": ["F 0.679 -0.176 2.620", "Si 1.119 -1.096 1.337", "F 2.591 -1.818 1.389", "F 0.444 -2.448 2.081", "Si -2.453 -0.275 0.215", "F -3.946 0.312 0.222", "F -2.371 -1.110 1.567", "F -1.543 1.024 0.354", "F 1.893 0.291 0.672", "O 0.115 -1.263 0.036", "O 1.301 2.419 -0.919", "O 0.347 0.195 -2.255", "H 1.040 -0.112 -2.860", "H 0.307 -0.717 -0.767", "H -2.287 -1.039 -1.004", "H 0.592 2.972 -0.557", "H 1.507 1.775 -0.210", "H 0.666 1.067 -1.921"], "intermediate 5": ["F 0.275 1.246 -1.643", "Si -0.163 1.810 -0.175", "F 1.328 1.217 0.483", "F 0.343 3.347 0.055", "Si -1.223 0.678 1.552", "F -2.828 0.540 1.576", "F -0.605 -0.705 2.102", "F -1.016 1.613 2.878", "F -1.656 2.333 -0.778", "O -1.644 -0.902 -0.375", "O 0.474 -2.315 -1.331", "O 2.410 -1.291 0.303", "H -0.880 -1.400 -0.767", "H -2.128 -0.536 -1.131", "H 1.231 -1.974 -0.791", "H 0.686 -2.067 -2.244", "H 2.101 -0.364 0.379", "H 3.293 -1.231 -0.092"]}, "run_times": ["search by a learned potential (OrbMol-v2) plus a model of solvation, 2 runs (10 to 18 atoms): 170 to 970 s each on 16 vCPUs (Intel Xeon).", "convergence of saddles, with the descents to their ends, by B3LYP-D4 in C-PCM water, in PySCF, 13 runs (18 atoms): 312 to 1,547 s each on 8 vCPUs (AMD EPYC, Intel Xeon).", "relaxation of the lowest candidates by B3LYP-D4 in C-PCM water, in PySCF, 8 runs (18 atoms): 205 to 631 s each on 8 vCPUs (AMD EPYC, Intel Xeon).", "vibrations by B3LYP-D4 in C-PCM water, in PySCF, 12 runs (18 atoms): 263 to 679 s each on 16 vCPUs (AMD EPYC, Intel Xeon).", "def2-TZVPD single points in PySCF, in four functionals in SMD water, and in ωB97M-V also in C-PCM and a vacuum, 20 runs (2 to 18 atoms): 11 to 1,015 s each on 4 vCPUs (AMD EPYC, Intel Xeon).", "search by a learned potential (OrbMol-v2) plus a model of solvation, 4 runs (2 to 8 atoms): 11 to 22 s each on 4 vCPUs (AMD EPYC, Intel Xeon).", "relaxation of the lowest candidates by B3LYP-D4 in C-PCM water, in PySCF, 5 runs (2 to 10 atoms): 12 to 149 s each on 4 vCPUs (AMD EPYC, Intel Xeon).", "vibrations by B3LYP-D4 in C-PCM water, in PySCF, 5 runs (2 to 10 atoms): 7 to 212 s each on 4 vCPUs (AMD EPYC, Intel Xeon)."]}